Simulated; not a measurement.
{"series": "Fluorite oxides with 2 Ce on cation sites, in a cell of 32 formula units, as a (111) film at 0% strain", "what_changes": "the host", "about": "These values are gathered from the members' own records, and the series may have further members that aren't given here. A pair of members is compared in the methods that have both. The methods disagree on it if two put it in opposite orders, each by more than any stated margin, and it's otherwise too close to tell if one is within that margin. Signs are counted likewise. A percentage is null where the mean size is within the margin. Agreement between methods doesn't show that they're right.", "quantities": [{"quantity": "the monoclinic (P2₁/c) phase's energy over that of the polar phase in the film's named orientation, in meV per formula unit", "methods_and_checks": ["DFT, from structures that the learned potential PET-MAD proposed. Each semilocal functional has its own relaxations, and any other method is a single point on those of r²SCAN+rVV10. A film is a bulk cell, strained from its own composition's stress-free polar phase. This phase takes its lowest orientation on that plane in r²SCAN+rVV10, while the polar one that it's set against isn't turned. The other methods mostly keep that orientation, which needn't be their lowest. The nearest checks against measurements follow, for r²SCAN+rVV10. The tetragonal phase's energy over the monoclinic's at 0 K, against the heats of that change in hot HfO2 and ZrO2: 28% too high on 2 values (mark 30%); the change is 98% off. This missed our marks. Whether the dopants with which one lab found a high remanent polarisation (Y, La, Sr, Ba, Nd, Sm and Er) favour polar over monoclinic HfO2, at 6.25%, more than those with a low one (Al, Ga, In, Mg, Co and Ni): 42 of 42 pairs go the right way. This met our marks. The order within either group wasn't tested. Which way HfO2's phases move with more Y, Sr, Ba, Mg or Ce, against experiment: 5 of 6 go the right way. This met our marks. The wrong one is Mg's."], "members": [{"member": "Hf0.5Zr0.5O2", "note": "Its own record lists a doubt. The cell that is listed as the monoclinic phase is strongly distorted, and lies 39% of the way to the tetragonal phase. In LDA, the monoclinic phase relaxed to a structure nearer to the polar phase.", "r²SCAN": 25.4, "PBEsol": 36.5, "HSE06": 14.3}, {"member": "HfO2", "note": "Its own record lists a doubt. The cell that is listed as the monoclinic phase is strongly distorted, and lies 34% of the way to the tetragonal phase. In LDA, the monoclinic phase relaxed to a structure nearer to the polar phase.", "r²SCAN": 24.2, "PBEsol": 36.4, "HSE06": 11.1}, {"member": "ZrO2", "r²SCAN+rVV10": 60.3, "r²SCAN": 61.1, "PBEsol": 55.2, "LDA": 60.2, "HSE06": 65.4}]}, {"quantity": "the tetragonal (P4₂/nmc) phase's energy over that of the polar phase in the film's named orientation, in meV per formula unit", "methods_and_checks": ["DFT, from structures that the learned potential PET-MAD proposed. Each semilocal functional has its own relaxations, and any other method is a single point on those of r²SCAN+rVV10. A film is a bulk cell, strained from its own composition's stress-free polar phase. This phase takes its lowest orientation on that plane in r²SCAN+rVV10, while the polar one that it's set against isn't turned. The other methods mostly keep that orientation, which needn't be their lowest. The nearest checks against measurements follow, for r²SCAN+rVV10. The tetragonal phase's energy over the monoclinic's at 0 K, against the heats of that change in hot HfO2 and ZrO2: 28% too high on 2 values (mark 30%); the change is 98% off. This missed our marks. Whether the dopants with which one lab found a high remanent polarisation (Y, La, Sr, Ba, Nd, Sm and Er) favour polar over monoclinic HfO2, at 6.25%, more than those with a low one (Al, Ga, In, Mg, Co and Ni): 42 of 42 pairs go the right way. This met our marks. The order within either group wasn't tested. Which way HfO2's phases move with more Y, Sr, Ba, Mg or Ce, against experiment: 5 of 6 go the right way. This met our marks. The wrong one is Mg's."], "members": [{"member": "Hf0.5Zr0.5O2", "r²SCAN+rVV10": 42.9, "r²SCAN": 46.1, "PBEsol": 38.5, "LDA": 26.0, "HSE06": 44.3}, {"member": "HfO2", "r²SCAN+rVV10": 67.9, "r²SCAN": 70.0, "PBEsol": 60.9, "LDA": 52.5, "HSE06": 64.9}, {"member": "ZrO2", "r²SCAN+rVV10": 17.5, "r²SCAN": 21.8, "PBEsol": 15.7, "LDA": -0.7, "HSE06": 23.5}], "agreement": {"margin": 2.0, "all methods": {"on_each_member's_sign": {"agree": 2, "disagree": 0, "too_close_to_tell": 1}, "on_each_pair's_order": {"agree": 3, "disagree": 0}}, "r²SCAN against r²SCAN+rVV10": {"on_each_member's_sign": {"agree": 3, "disagree": 0}, "on_each_pair's_order": {"agree": 3, "disagree": 0}, "mean_difference": 3.2, "mean_absolute_difference_as_percent_of_the_mean_size": 7.5, "mean_absolute_difference_in_changes_between_members_as_percent_of_their_mean_size": 4.4}, "PBEsol against r²SCAN+rVV10": {"on_each_member's_sign": {"agree": 3, "disagree": 0}, "on_each_pair's_order": {"agree": 3, "disagree": 0}, "mean_difference": -4.4, "mean_absolute_difference_as_percent_of_the_mean_size": 10.3, "mean_absolute_difference_in_changes_between_members_as_percent_of_their_mean_size": 10.3}, "LDA against r²SCAN+rVV10": {"on_each_member's_sign": {"agree": 2, "disagree": 0, "too_close_to_tell": 1}, "on_each_pair's_order": {"agree": 3, "disagree": 0}, "mean_difference": -16.8, "mean_absolute_difference_as_percent_of_the_mean_size": 39.4, "mean_absolute_difference_in_changes_between_members_as_percent_of_their_mean_size": 5.6}, "HSE06 against r²SCAN+rVV10": {"on_each_member's_sign": {"agree": 3, "disagree": 0}, "on_each_pair's_order": {"agree": 3, "disagree": 0}, "mean_difference": 1.47, "mean_absolute_difference_as_percent_of_the_mean_size": 8.1, "mean_absolute_difference_in_changes_between_members_as_percent_of_their_mean_size": 17.9}}}, {"quantity": "the best-oriented polar phase's energy over that of the polar phase in the film's named orientation, in meV per formula unit", "methods_and_checks": ["DFT, from structures that the learned potential PET-MAD proposed. Each semilocal functional has its own relaxations, and any other method is a single point on those of r²SCAN+rVV10. A film is a bulk cell, strained from its own composition's stress-free polar phase. This phase takes its lowest orientation on that plane in r²SCAN+rVV10, while the polar one that it's set against isn't turned. The other methods mostly keep that orientation, which needn't be their lowest. The nearest checks against measurements follow, for r²SCAN+rVV10. The tetragonal phase's energy over the monoclinic's at 0 K, against the heats of that change in hot HfO2 and ZrO2: 28% too high on 2 values (mark 30%); the change is 98% off. This missed our marks. Whether the dopants with which one lab found a high remanent polarisation (Y, La, Sr, Ba, Nd, Sm and Er) favour polar over monoclinic HfO2, at 6.25%, more than those with a low one (Al, Ga, In, Mg, Co and Ni): 42 of 42 pairs go the right way. This met our marks. The order within either group wasn't tested. Which way HfO2's phases move with more Y, Sr, Ba, Mg or Ce, against experiment: 5 of 6 go the right way. This met our marks. The wrong one is Mg's."], "members": [{"member": "Hf0.5Zr0.5O2", "r²SCAN+rVV10": 0.0, "r²SCAN": 0.0, "PBEsol": 0.0, "LDA": 0.0, "HSE06": 0.0}, {"member": "HfO2", "r²SCAN+rVV10": 0.0, "r²SCAN": 0.0, "PBEsol": 0.0, "LDA": 0.0, "HSE06": 0.0}, {"member": "ZrO2", "r²SCAN+rVV10": 0.0, "r²SCAN": 0.0, "PBEsol": 0.0, "LDA": 0.0, "HSE06": 0.0}], "agreement": {"margin": 2.0, "all methods": {"on_each_member's_sign": {"agree": 0, "disagree": 0, "too_close_to_tell": 3}, "on_each_pair's_order": {"agree": 0, "disagree": 0, "too_close_to_tell": 3}}, "r²SCAN against r²SCAN+rVV10": {"on_each_member's_sign": {"agree": 0, "disagree": 0, "too_close_to_tell": 3}, "on_each_pair's_order": {"agree": 0, "disagree": 0, "too_close_to_tell": 3}, "mean_difference": 0.0, "mean_absolute_difference_as_percent_of_the_mean_size": null, "mean_absolute_difference_in_changes_between_members_as_percent_of_their_mean_size": null}, "PBEsol against r²SCAN+rVV10": {"on_each_member's_sign": {"agree": 0, "disagree": 0, "too_close_to_tell": 3}, "on_each_pair's_order": {"agree": 0, "disagree": 0, "too_close_to_tell": 3}, "mean_difference": 0.0, "mean_absolute_difference_as_percent_of_the_mean_size": null, "mean_absolute_difference_in_changes_between_members_as_percent_of_their_mean_size": null}, "LDA against r²SCAN+rVV10": {"on_each_member's_sign": {"agree": 0, "disagree": 0, "too_close_to_tell": 3}, "on_each_pair's_order": {"agree": 0, "disagree": 0, "too_close_to_tell": 3}, "mean_difference": 0.0, "mean_absolute_difference_as_percent_of_the_mean_size": null, "mean_absolute_difference_in_changes_between_members_as_percent_of_their_mean_size": null}, "HSE06 against r²SCAN+rVV10": {"on_each_member's_sign": {"agree": 0, "disagree": 0, "too_close_to_tell": 3}, "on_each_pair's_order": {"agree": 0, "disagree": 0, "too_close_to_tell": 3}, "mean_difference": 0.0, "mean_absolute_difference_as_percent_of_the_mean_size": null, "mean_absolute_difference_in_changes_between_members_as_percent_of_their_mean_size": null}}}, {"quantity": "the polar phase's gap, in eV", "methods_and_checks": ["DFT, from structures that the learned potential PET-MAD proposed. Each semilocal functional has its own relaxations, and any other method is a single point on those of r²SCAN+rVV10. A film is a bulk cell, strained from its own composition's stress-free polar phase. The gap counts a defect's level. The nearest checks against measurements follow. The HSE06 gap, against a film of Hf0.5Zr0.5O2: 6% too high on 1 value (mark 10%). This met our marks."], "members": [{"member": "Hf0.5Zr0.5O2", "r²SCAN+rVV10": 2.37, "r²SCAN": 2.33, "PBEsol": 2.09, "LDA": 2.15, "HSE06": 3.99}, {"member": "HfO2", "r²SCAN+rVV10": 2.38, "r²SCAN": 2.33, "PBEsol": 2.09, "LDA": 2.15, "HSE06": 4.01}, {"member": "ZrO2", "r²SCAN+rVV10": 2.36, "r²SCAN": 2.32, "PBEsol": 2.08, "LDA": 2.15, "HSE06": 3.97}], "agreement": {"margin": 0.03, "all methods": {"on_each_member's_sign": {"agree": 3, "disagree": 0}, "on_each_pair's_order": {"agree": 0, "disagree": 0, "too_close_to_tell": 3}}, "r²SCAN against r²SCAN+rVV10": {"on_each_member's_sign": {"agree": 3, "disagree": 0}, "on_each_pair's_order": {"agree": 0, "disagree": 0, "too_close_to_tell": 3}, "mean_difference": -0.0433, "mean_absolute_difference_as_percent_of_the_mean_size": 1.8, "mean_absolute_difference_in_changes_between_members_as_percent_of_their_mean_size": null}, "PBEsol against r²SCAN+rVV10": {"on_each_member's_sign": {"agree": 3, "disagree": 0}, "on_each_pair's_order": {"agree": 0, "disagree": 0, "too_close_to_tell": 3}, "mean_difference": -0.283, "mean_absolute_difference_as_percent_of_the_mean_size": 12.0, "mean_absolute_difference_in_changes_between_members_as_percent_of_their_mean_size": null}, "LDA against r²SCAN+rVV10": {"on_each_member's_sign": {"agree": 3, "disagree": 0}, "on_each_pair's_order": {"agree": 0, "disagree": 0, "too_close_to_tell": 3}, "mean_difference": -0.22, "mean_absolute_difference_as_percent_of_the_mean_size": 9.3, "mean_absolute_difference_in_changes_between_members_as_percent_of_their_mean_size": null}, "HSE06 against r²SCAN+rVV10": {"on_each_member's_sign": {"agree": 3, "disagree": 0}, "on_each_pair's_order": {"agree": 0, "disagree": 0, "too_close_to_tell": 3}, "mean_difference": 1.62, "mean_absolute_difference_as_percent_of_the_mean_size": 68.4, "mean_absolute_difference_in_changes_between_members_as_percent_of_their_mean_size": null}}}, {"quantity": "the barrier to uniform reversal by the tetragonal structure, in meV per formula unit", "methods_and_checks": ["DFT, from structures that the learned potential PET-MAD proposed. Each semilocal functional has its own relaxations, and any other method is a single point on those of r²SCAN+rVV10. A film is a bulk cell, strained from its own composition's stress-free polar phase. A barrier is its top over the starting state, so it leaves out the larger climb from any lower structure on the way. Barriers have no measured values. The nearest checks against measurements follow, for r²SCAN+rVV10. The steepest slope of a uniform reversal's energy against its polarisation, on the route where it's least, against the coercive fields along c of (111) HfO2 films with Ce, Y or Zr: 7.7 times as large on 5 values (mark 50%). This missed our marks. Films switch by nuclei and moving walls."], "members": [{"member": "Hf0.5Zr0.5O2", "r²SCAN+rVV10": 52.1, "r²SCAN": 51.3, "PBEsol": 48.1, "LDA": 45.0, "HSE06": 49.8}, {"member": "HfO2", "r²SCAN+rVV10": 73.2, "r²SCAN": 72.6, "LDA": 64.6, "HSE06": 69.0}, {"member": "ZrO2", "r²SCAN+rVV10": 34.0, "r²SCAN": 33.1, "PBEsol": 32.3, "LDA": 29.0, "HSE06": 32.5}]}, {"quantity": "the barrier to uniform reversal across the cation planes, in meV per formula unit", "methods_and_checks": ["DFT, from structures that the learned potential PET-MAD proposed. Each semilocal functional has its own relaxations, and any other method is a single point on those of r²SCAN+rVV10. A film is a bulk cell, strained from its own composition's stress-free polar phase. A barrier is its top over the starting state, so it leaves out the larger climb from any lower structure on the way. Barriers have no measured values. The nearest checks against measurements follow, for r²SCAN+rVV10. The steepest slope of a uniform reversal's energy against its polarisation, on the route where it's least, against the coercive fields along c of (111) HfO2 films with Ce, Y or Zr: 7.7 times as large on 5 values (mark 50%). This missed our marks. Films switch by nuclei and moving walls."], "members": [{"member": "Hf0.5Zr0.5O2", "r²SCAN+rVV10": 149.4, "r²SCAN": 161.4, "PBEsol": 152.8, "LDA": 151.9, "HSE06": 179.6}, {"member": "HfO2", "r²SCAN+rVV10": 167.2, "r²SCAN": 179.7, "PBEsol": 168.6, "LDA": 165.4, "HSE06": 195.4}, {"member": "ZrO2", "r²SCAN+rVV10": 132.7, "r²SCAN": 144.8, "PBEsol": 137.6, "LDA": 137.2, "HSE06": 165.1}], "agreement": {"margin": 2.0, "all methods": {"on_each_member's_sign": {"agree": 3, "disagree": 0}, "on_each_pair's_order": {"agree": 3, "disagree": 0}}, "r²SCAN against r²SCAN+rVV10": {"on_each_member's_sign": {"agree": 3, "disagree": 0}, "on_each_pair's_order": {"agree": 3, "disagree": 0}, "mean_difference": 12.2, "mean_absolute_difference_as_percent_of_the_mean_size": 8.1, "mean_absolute_difference_in_changes_between_members_as_percent_of_their_mean_size": 1.4}, "PBEsol against r²SCAN+rVV10": {"on_each_member's_sign": {"agree": 3, "disagree": 0}, "on_each_pair's_order": {"agree": 3, "disagree": 0}, "mean_difference": 3.23, "mean_absolute_difference_as_percent_of_the_mean_size": 2.2, "mean_absolute_difference_in_changes_between_members_as_percent_of_their_mean_size": 10.1}, "LDA against r²SCAN+rVV10": {"on_each_member's_sign": {"agree": 3, "disagree": 0}, "on_each_pair's_order": {"agree": 3, "disagree": 0}, "mean_difference": 1.73, "mean_absolute_difference_as_percent_of_the_mean_size": 2.0, "mean_absolute_difference_in_changes_between_members_as_percent_of_their_mean_size": 18.3}, "HSE06 against r²SCAN+rVV10": {"on_each_member's_sign": {"agree": 3, "disagree": 0}, "on_each_pair's_order": {"agree": 3, "disagree": 0}, "mean_difference": 30.3, "mean_absolute_difference_as_percent_of_the_mean_size": 20.2, "mean_absolute_difference_in_changes_between_members_as_percent_of_their_mean_size": 12.2}}}, {"quantity": "the barrier on the lowest free path found, in meV per formula unit", "methods_and_checks": ["DFT, from structures that the learned potential PET-MAD proposed. Each semilocal functional has its own relaxations, and any other method is a single point on those of r²SCAN+rVV10. A film is a bulk cell, strained from its own composition's stress-free polar phase. A barrier is its top over the starting state, so it leaves out the larger climb from any lower structure on the way. On a free path the rows of atoms needn't reverse in step, so its barrier depends on the cell's size. The main method is r²SCAN+rVV10. The other methods have only the saddle that is highest in the main one. Barriers have no measured values. The nearest checks against measurements follow, for r²SCAN+rVV10. The steepest slope of a uniform reversal's energy against its polarisation, on the route where it's least, against the coercive fields along c of (111) HfO2 films with Ce, Y or Zr: 7.7 times as large on 5 values (mark 50%). This missed our marks. Films switch by nuclei and moving walls."], "members": [{"member": "Hf0.5Zr0.5O2", "r²SCAN+rVV10": 48.1, "r²SCAN": 48.6, "PBEsol": 44.3, "LDA": 39.3, "HSE06": 47.1}, {"member": "HfO2", "r²SCAN+rVV10": 55.7, "r²SCAN": 60.7, "PBEsol": 55.4, "LDA": 54.5}, {"member": "ZrO2", "r²SCAN+rVV10": 30.8, "r²SCAN": 30.5, "PBEsol": 29.4, "LDA": 25.3, "HSE06": 30.7}]}, {"quantity": "the polarisation that reverses by the tetragonal structure, in μC/cm²", "methods_and_checks": ["DFT, from structures that the learned potential PET-MAD proposed. Each semilocal functional has its own relaxations, and any other method is a single point on those of r²SCAN+rVV10. A film is a bulk cell, strained from its own composition's stress-free polar phase. The nearest checks against measurements follow, for r²SCAN+rVV10. The polarisation by the tetragonal route, against spontaneous ones inferred from Y-doped HfO2 films: 12% off on 3 values (mark 20%). This met our marks. That polarisation, against √3 times the remanent one of (111) HfO2 films with Ce, Y or Zr: 2.1 times as large on 5 values (mark 20%); the changes are 46% off; 2 of 2 go the right way. This missed our marks. A remanent value counts only the part of a film that is polar and switches."], "members": [{"member": "Hf0.5Zr0.5O2", "r²SCAN+rVV10": 51.5, "r²SCAN": 49.4, "PBEsol": 51.8, "LDA": 53.7}, {"member": "HfO2", "r²SCAN+rVV10": 51.7, "r²SCAN": 49.6, "PBEsol": 51.8, "LDA": 54.0}, {"member": "ZrO2", "r²SCAN+rVV10": 50.9, "r²SCAN": 48.8, "PBEsol": 51.5, "LDA": 53.2}], "agreement": {"margin": 0.3, "all methods": {"on_each_member's_sign": {"agree": 3, "disagree": 0}, "on_each_pair's_order": {"agree": 0, "disagree": 0, "too_close_to_tell": 3}}, "r²SCAN against r²SCAN+rVV10": {"on_each_member's_sign": {"agree": 3, "disagree": 0}, "on_each_pair's_order": {"agree": 2, "disagree": 0, "too_close_to_tell": 1}, "mean_difference": -2.1, "mean_absolute_difference_as_percent_of_the_mean_size": 4.1, "mean_absolute_difference_in_changes_between_members_as_percent_of_their_mean_size": 0.0}, "PBEsol against r²SCAN+rVV10": {"on_each_member's_sign": {"agree": 3, "disagree": 0}, "on_each_pair's_order": {"agree": 0, "disagree": 0, "too_close_to_tell": 3}, "mean_difference": 0.333, "mean_absolute_difference_as_percent_of_the_mean_size": 0.6, "mean_absolute_difference_in_changes_between_members_as_percent_of_their_mean_size": 62.5}, "LDA against r²SCAN+rVV10": {"on_each_member's_sign": {"agree": 3, "disagree": 0}, "on_each_pair's_order": {"agree": 2, "disagree": 0, "too_close_to_tell": 1}, "mean_difference": 2.27, "mean_absolute_difference_as_percent_of_the_mean_size": 4.4, "mean_absolute_difference_in_changes_between_members_as_percent_of_their_mean_size": 12.5}}}, {"quantity": "the polarisation that reverses across the cation planes, in μC/cm²", "methods_and_checks": ["DFT, from structures that the learned potential PET-MAD proposed. Each semilocal functional has its own relaxations, and any other method is a single point on those of r²SCAN+rVV10. A film is a bulk cell, strained from its own composition's stress-free polar phase. The nearest checks against measurements follow, for r²SCAN+rVV10. The polarisation by the tetragonal route, against spontaneous ones inferred from Y-doped HfO2 films: 12% off on 3 values (mark 20%). This met our marks. That polarisation, against √3 times the remanent one of (111) HfO2 films with Ce, Y or Zr: 2.1 times as large on 5 values (mark 20%); the changes are 46% off; 2 of 2 go the right way. This missed our marks. A remanent value counts only the part of a film that is polar and switches."], "members": [{"member": "Hf0.5Zr0.5O2", "r²SCAN+rVV10": 68.5, "r²SCAN": 70.0, "PBEsol": 68.6, "LDA": 68.5}, {"member": "HfO2", "r²SCAN+rVV10": 69.2, "r²SCAN": 70.7, "PBEsol": 69.3, "LDA": 69.1}, {"member": "ZrO2", "r²SCAN+rVV10": 68.2, "r²SCAN": 69.7, "PBEsol": 68.2, "LDA": 68.3}], "agreement": {"margin": 0.3, "all methods": {"on_each_member's_sign": {"agree": 3, "disagree": 0}, "on_each_pair's_order": {"agree": 2, "disagree": 0, "too_close_to_tell": 1}}, "r²SCAN against r²SCAN+rVV10": {"on_each_member's_sign": {"agree": 3, "disagree": 0}, "on_each_pair's_order": {"agree": 2, "disagree": 0, "too_close_to_tell": 1}, "mean_difference": 1.5, "mean_absolute_difference_as_percent_of_the_mean_size": 2.2, "mean_absolute_difference_in_changes_between_members_as_percent_of_their_mean_size": 0.0}, "PBEsol against r²SCAN+rVV10": {"on_each_member's_sign": {"agree": 3, "disagree": 0}, "on_each_pair's_order": {"agree": 2, "disagree": 0, "too_close_to_tell": 1}, "mean_difference": 0.0667, "mean_absolute_difference_as_percent_of_the_mean_size": 0.1, "mean_absolute_difference_in_changes_between_members_as_percent_of_their_mean_size": 10.0}, "LDA against r²SCAN+rVV10": {"on_each_member's_sign": {"agree": 3, "disagree": 0}, "on_each_pair's_order": {"agree": 2, "disagree": 0, "too_close_to_tell": 1}, "mean_difference": 0.0, "mean_absolute_difference_as_percent_of_the_mean_size": 0.1, "mean_absolute_difference_in_changes_between_members_as_percent_of_their_mean_size": 20.0}}}]}